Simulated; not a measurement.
{"formula": "Na2AcPuO6", "space_group": "P2_1/c", "property": "Bader charges", "method": {"name": "r²SCAN+U (U = 1 eV on Pu), with Bader's analysis of the density", "program": "our DFT code", "known_error": "In our tests on over 100 crystals, our DFT code's and VASP's mean charges of an element differed by 0.01 e in the median, and by about 0.3 e at most, in perchlorates, where our DFT code's match a calculation with all the electrons."}, "notes": ["A Bader charge is not an oxidation state: in a salt it's usually smaller, and in an alloy it also counts how the atoms share the space.", "Our own script averages the atoms' charges, and gives any maximum of the density on a bond between two like atoms of a non-metal or metalloid to those atoms.", "The values leave out spin–orbit coupling.", "The remaining notes are on the crystal's structure and ground state.", "With spin–orbit coupling a gap in r²SCAN+U is usually too narrow, so it needn't be nearer the real one than the gap without.", "r²SCAN+U can choose the wrong magnetic order, or give one to a crystal that really has none."], "caution": "The crystal's structure or ground state is in some doubt; see the notes after the results.", "values": {"mean_charges_e": {"Na": 0.88, "Ac": 2.33, "Pu": 2.76, "O": -1.14}, "mean_basin_volumes_Å3": {"Na": 8.6, "Ac": 22.6, "Pu": 13.0, "O": 16.0}}, "structure": {"cell": {"a": 5.8, "b": 6.099, "c": 10.2, "beta": 124.34}, "sites": [["Na", "4e", 0.2308, 0.039, 0.7327], ["Ac", "2a", 0, 0, 0], ["Pu", "2d", 0.5, 0, 0.5], ["O", "4e", 0.166, 0.1584, 0.4584], ["O", "4e", 0.2661, 0.7257, 0.4172], ["O", "4e", 0.3948, 0.0797, 0.2805]], "relaxed_in": "r²SCAN+U (U = 1 eV on Pu)", "starting_structure": "a calculated one from the Alexandria database"}, "ground_state": {"method": "r²SCAN+U", "program": "our DFT code", "energy_above_hull_meV_per_atom": 51, "magnetic_order": "antiferromagnetic"}, "notes_on_the_results": {"notes": ["The remaining notes are on the crystal's structure and ground state.", "The ground state's moments on plutonium are the spins alone, without the orbital moments that spin–orbit coupling brings. The real moments on plutonium, and their order, may be quite different, or they may vanish.", "The ground state's band edges weren't searched for again with spin–orbit coupling, so its gap with that may be too wide."]}, "run_times": {"this_property": ["Our DFT code, r²SCAN+U single point with Bader charges (40 atoms, 72 k-points, spin-polarised): 77 s on 16 vCPUs (AMD EPYC)."]}}